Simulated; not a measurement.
{"formula": "RbMgNiCl6", "space_group": "C2", "property": "orbital make-up of the electronic states", "method": {"name": "r²SCAN+U+rVV10 (U = 2.4 eV on Ni), with Löwdin's projections of the states", "program": "our DFT code", "known_error": "In our tests on eleven compounds of Cr to Ni, VASP's U, which acts on other orbitals than our DFT code's, gave the d states 1 to 9 points more of the valence edge, in one made the lowest empty state another band's, and moved the d states' centre up by up to 0.4 eV and the anion's p down by up to 0.6 in the five where those were compared, while another choice of orbitals often changes a share by 10 to 60% of itself."}, "notes": ["Our DFT code projects the states on free atoms' orbitals, made orthogonal by Löwdin's method, and our own script averages over energy, so counts and shares are approximate.", "A shell's centre is the mean energy of the middle 80% of its filled states, over all its element's atoms, and its marks are the means around their 10% and 90% points. Its count includes its share of the bonds, so a formally empty shell has one too.", "Energies are from the valence-band top, and states are counted down to −12 eV, or −17 for Rb 4p and Cl 3p. A shell may have gaps between its marks, so its centre is a mean and needn't be a level. Weight in a distant band can pull a mark far out, and the centre too.", "The U lowers the filled states of the shell that it acts on and raises the empty ones, so these figures depend on its size.", "The shares of the highest filled and the lowest empty state are means over any states that are degenerate with them. Those within 0.3 eV can differ, since a flatter band nearby can outweigh that state.", "The rest of the states lies in shells that aren't named, such as most elements' outer s, or in no orbital, as between the atoms. Most metals' empty p shells aren't projected on, so their neighbours' counts and shares take in part of that weight.", "These states are calculated without spin–orbit coupling, which would split Rb 4p.", "The remaining notes are on the crystal's structure and ground state.", "In our tests on five chlorides and bromides, the gap in r²SCAN with a U was up to 1.5 eV too narrow.", "r²SCAN+U+rVV10 can choose the wrong magnetic order, or give one to a crystal that really has none."], "caution": "The crystal's structure or ground state is in some doubt; see the notes after the results.", "values": {"filled_shells": {"Rb 4p": {"electrons_per_atom": 6.0, "centre_eV": -8.66, "lower_mark_eV": -8.7, "upper_mark_eV": -8.6}, "Ni 3d": {"electrons_per_atom": 8.2, "centre_eV": -3.27, "lower_mark_eV": -4.6, "upper_mark_eV": -1.3}, "Cl 3p": {"electrons_per_atom": 5.6, "centre_eV": -1.6, "lower_mark_eV": -3.7, "upper_mark_eV": -0.4}}, "shares_within_0.3_eV_of_the_valence_band_top_percent": {"Cl 3p": 93, "Ni 3d": 6, "the rest": 1}, "shares_within_0.3_eV_of_the_conduction_band_bottom_percent": {"Cl 3p": 74, "Ni 3d": 24, "the rest": 2}, "shares_of_the_highest_filled_state_percent": {"Cl 3p": 88, "Ni 3d": 11, "the rest": 1}, "shares_of_the_lowest_empty_state_percent": {"Cl 3p": 73, "Ni 3d": 25, "the rest": 2}}, "structure": {"cell": {"a": 6.411, "b": 10.413, "c": 7.311, "beta": 92.71}, "sites": [["Rb", "2a", 0, 0, 0], ["Mg", "2b", 0, 0.6713, 0.5], ["Ni", "2b", 0, 0.3256, 0.5], ["Cl", "4c", 0.1371, 0.4821, 0.6805], ["Cl", "4c", 0.1727, 0.1778, 0.6763], ["Cl", "4c", 0.2002, 0.8118, 0.7036]], "relaxed_in": "r²SCAN+U+rVV10 (U = 2.4 eV on Ni)", "starting_structure": "a calculated one from the Alexandria database"}, "ground_state": {"method": "r²SCAN+U+rVV10", "program": "our DFT code", "energy_above_hull_meV_per_atom": 111, "magnetic_order": "antiferromagnetic"}, "notes_on_the_results": {"notes": ["The highest energy at which Rb 4p holds most of the states is −8.58 eV, and the next band begins 3.65 eV above that.", "The remaining notes are on the crystal's structure and ground state.", "The electrons with a U may settle in several states, and this is the lowest that a search found in this cell."]}, "run_times": {"this_property": ["Our DFT code, r²SCAN+U+rVV10 single point with density of states (18 atoms, 80 k-points, 490-point k-mesh for the density of states, spin-polarised): 1.7 min on 16 vCPUs (AMD EPYC)."]}}